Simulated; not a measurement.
{"formula": "TaPCl10", "space_group": "P-1", "property": "relaxed structure and formation energy", "method": {"name": "r²SCAN+rVV10", "program": "dft", "known_error": "On crystals of molecules or chains in our tests, it missed measured formation enthalpies by 0.07 eV per atom and volumes by 3% on average. Its competing phases and elements may have used any of our builds. Put on one zero, their energies agreed within 0.13 meV per atom in nine of ten, but about one magnetic run in fifty ended in another state."}, "notes": ["A learned potential took the relaxation's first steps, and DFT finished it. No distortion of lower symmetry was looked for, except any that an order of spins or orbitals brings, so the crystal may be unstable against one.", "The values with spin–orbit coupling rest on a further run, with no atom moved. All the others leave it out.", "The hull is built from a list of measured and predicted phases of these elements, in the same method. Most of those were relaxed by a learned potential and then loosely by DFT, which in a few left the potential's cell as it was.", "In our tests the cohesive energies of 22 transition metals missed by 0.4 eV per atom on average, and a compound carries its elements' errors in proportion.", "The cohesive energy is relative to free atoms, and not to free molecules.", "A label such as Ta1 counts that element's sites, in the structure's order.", "The formation energy is relative to bcc Ta, black P (measured enthalpies usually start from red P or else from white P, which lies higher) and Cl₂ molecules.", "Our list of phases has no other structure of this formula, so none was compared.", "In a crystal of molecules, the gap in r²SCAN+rVV10 was typically 35 to 45% narrower than by G₀W₀ in our tests."], "structure": {"cell": {"a": 6.781, "b": 7.129, "c": 13.305, "alpha": 89.87, "beta": 87.83, "gamma": 105.67}, "sites": [["Ta", "1a", 0, 0, 0], ["Ta", "1b", 0, 0, 0.5], ["P", "2i", 0.3731, 0.5914, 0.2397], ["Cl", "2i", 0.0886, 0.007, 0.3277], ["Cl", "2i", 0.1202, 0.2783, 0.8948], ["Cl", "2i", 0.1068, 0.5206, 0.3104], ["Cl", "2i", 0.1352, 0.8115, 0.8847], ["Cl", "2i", 0.2445, 0.3024, 0.5197], ["Cl", "2i", 0.2494, 0.8336, 0.5354], ["Cl", "2i", 0.3136, 0.0814, 0.0808], ["Cl", "2i", 0.3364, 0.5858, 0.0954], ["Cl", "2i", 0.476, 0.5946, 0.7236], ["Cl", "2i", 0.4732, 0.1503, 0.7204]], "relaxed_in": "r²SCAN+rVV10", "before_relaxation": {"source": "a measured one from the Crystallography Open Database", "space_group": "P-1", "cell": {"a": 6.93, "b": 7.02, "c": 13.48, "alpha": 90, "beta": 90, "gamma": 104.8}, "sites": [["Ta", "1a", 0, 0, 0], ["Ta", "1b", 0, 0, 0.5], ["P", "2i", 0.3887, 0.5906, 0.2423], ["Cl", "2i", 0.0898, 0.01, 0.3305], ["Cl", "2i", 0.1088, 0.2791, 0.8961], ["Cl", "2i", 0.129, 0.5155, 0.3086], ["Cl", "2i", 0.1296, 0.8242, 0.885], ["Cl", "2i", 0.2328, 0.2987, 0.5197], ["Cl", "2i", 0.2444, 0.8385, 0.5425], ["Cl", "2i", 0.3071, 0.075, 0.0803], ["Cl", "2i", 0.3485, 0.5876, 0.099], ["Cl", "2i", 0.4705, 0.5935, 0.7312], ["Cl", "2i", 0.4792, 0.155, 0.7235]]}}, "values": {"formation_energy_eV_per_atom": -1.294, "energy_above_hull_meV_per_atom": 0, "cohesive_energy_eV_per_atom": 3.38, "band_gap_eV": 2.97, "gap_is_direct": false, "least_direct_gap_eV": 3.04, "density_g_per_cm3": 3.04, "volume_Å3_per_atom": 25.78, "magnetic_order": "none", "formation_energy_with_spin_orbit_eV_per_atom": -1.292, "band_gap_with_spin_orbit_eV": 2.95, "least_direct_gap_with_spin_orbit_eV": 3.01, "dimensions_of_bonding": 0, "is_polar": false, "nearest_neighbours_Å": {"P–Cl": 1.94, "Ta–Cl": 2.35}, "neighbours": {"Ta1 and Ta2": "6 Cl at 2.35 to 2.37 Å [TaCl₆ octahedron]", "P": "4 Cl (3 at 1.94 and 1 at 1.95 Å)", "Cl1, Cl2, Cl4, Cl5, Cl6 and Cl7": "1 Ta at 2.35 to 2.37 Å", "Cl3, Cl8, Cl9 and Cl10": "1 P at 1.94 to 1.95 Å"}, "lowest_mixture_of_other_formulas": [{"formula": "PCl5", "space_group": "C2/m", "share_of_atoms": 0.5, "formation_energy_eV_per_atom": -0.825, "structure_is_from": "the Materials Project"}, {"formula": "TaCl5", "space_group": "C2/m", "share_of_atoms": 0.5, "formation_energy_eV_per_atom": -1.654, "structure_is_from": "the Materials Project"}], "energy_above_that_mixture_meV_per_atom": -54}, "measured": ["Measured at an unlisted temperature: a = 6.930 Å, b = 7.020 Å, c = 13.480 Å, α = 90.00°, β = 90.00° and γ = 104.80° (Preiss, Zeitschrift für anorganische und allgemeine Chemie 380, 56, 1971; COD 1538499). The relaxed volume is 2.4% smaller. In the measured cell, the relaxed fractional coordinates put every atom within 0.17 Å of its measured place. One P atom's 4 nearest Cl in the measured crystal lie at a mean of 1.90 Å, and in the relaxed one the same atoms lie at a mean of 1.95 Å. Either the calculation or the measurement may be at fault, since published coordinates are often much less sure than the cell."], "notes_on_the_results": {"notes": ["The strongest bonds, judged by their lengths, form separate TaCl₆ and PCl₄ groups, and the shortest contact between those is Cl–Cl at 3.45 Å.", "The PCl₅ in the mixture lies 8 meV per atom below a measured form, which is in space group P4/n (COD 1538496).", "No moments survive from a start with parallel spins.", "The band gap is indirect, from the zone-boundary point k = (0.5, 0, 0) to Γ. The least direct gap lies at the zone-boundary point k = (0.5, 0, 0). Here k is in the reciprocal axes of the conventional cell."]}, "run_times": {"relaxation_and_ground_state": ["The learned potential PET-MAD, first guess at the structure, which DFT may not use (24 atoms): 15 s on 4 vCPUs (Intel Xeon).", "r²SCAN+rVV10 single point (24 atoms, 18 k-points, spin-polarised): 13 s on 16 vCPUs (AMD EPYC).", "r²SCAN+rVV10 single point (24 atoms, 12 k-points): 13 s on 4 vCPUs (Intel Xeon).", "r²SCAN+rVV10 relaxation, 2 runs (24 atoms): 16 s (18 k-points, 7 steps) and 22 s (72 k-points, 2 steps) on 16 vCPUs (AMD EPYC).", "r²SCAN+rVV10 single point with band energies, 3 runs (24 atoms, 18 k-points): from 9 s (bands at 15 k-points) to 26 s (bands at 88 k-points) on 16 vCPUs (AMD EPYC), summing to 54 s.", "r²SCAN+rVV10+SOC single point with band energies (24 atoms, 12 k-points, bands at 11 k-points): 16 s on 16 vCPUs (AMD EPYC).", "Together these used 34 vCPU-minutes."]}}